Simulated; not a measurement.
{"formula": "Sr3CaZn2", "space_group": "P4mm", "property": "relaxed structure and formation energy", "method": {"name": "r²SCAN", "program": "dft", "known_error": "On layered and molecular crystals in our tests, it missed measured formation enthalpies by 0.09 eV per atom on average, and without dispersion forces made volumes 4% too large. Its competing phases and elements may have used any of our builds. Put on one zero, their energies agreed within 0.13 meV per atom in nine of ten, but about one magnetic run in fifty ended in another state."}, "notes": ["A learned potential took the relaxation's first steps, and DFT finished it. No distortion of lower symmetry was looked for, except any that an order of spins or orbitals brings, so the crystal may be unstable against one.", "The states at the Fermi level are averaged over about 0.1 eV.", "A label such as Sr1 counts that element's sites, in the structure's order."], "caution": "Some of these results are doubtful; see the notes after them.", "values": {"formation_energy_eV_per_atom": null, "cohesive_energy_eV_per_atom": 1.87, "band_gap_eV": 0.0, "states_at_fermi_level_per_eV_per_atom": 0.5, "unenhanced_sommerfeld_coefficient_mJ_per_K2_per_mol_of_atoms": 1.18, "density_g_per_cm3": 3.37, "volume_Å3_per_atom": 35.65, "magnetic_order": "ferrimagnetic", "kind_of_order_is_decided_in_this_method": false, "net_moment_μB_per_formula_unit": 0.0, "dimensions_of_bonding": 2, "is_polar": true, "nearest_neighbours_Å": {"Ca–Zn": 3.2, "Sr–Zn": 3.33}, "neighbours": {"Sr1": "4 Zn at 3.33 Å, 5 Sr (1 at 3.76 and 4 at 3.90 Å) and 4 Ca at 4.23 Å", "Sr2": "4 Zn at 3.34 Å and 5 Sr (1 at 3.76 and 4 at 3.90 Å)", "Sr3": "4 Zn at 3.38 Å, 1 Ca at 3.58 Å and 4 Sr at 3.90 Å", "Ca": "4 Zn at 3.20 Å, 5 Sr (1 at 3.58 and 4 at 4.23 Å) and 4 Ca at 3.90 Å", "Zn1": "4 Ca at 3.20 Å and 4 Sr at 3.38 Å", "Zn2": "8 Sr (4 at 3.33 and 4 at 3.34 Å) [cube]"}, "shortest_distances_of_other_pairs_Å": {"Zn–Zn": 3.9}, "energy_above_hull_meV_per_atom": null}, "structure": {"cell": {"a": 3.901, "c": 14.055}, "sites": [["Sr", "1a", 0, 0, 0], ["Sr", "1a", 0, 0, 0.2672], ["Sr", "1b", 0.5, 0.5, 0.5174], ["Ca", "1b", 0.5, 0.5, 0.7721], ["Zn", "1a", 0, 0, 0.6564], ["Zn", "1b", 0.5, 0.5, 0.1333]], "relaxed_in": "r²SCAN", "before_relaxation": {"source": "a calculated one from the Open Quantum Materials Database", "space_group": "P4mm", "cell": {"a": 3.893, "c": 13.678}, "sites": [["Sr", "1a", 0, 0, 0], ["Sr", "1a", 0, 0, 0.2771], ["Sr", "1b", 0.5, 0.5, 0.5154], ["Ca", "1b", 0.5, 0.5, 0.779], ["Zn", "1a", 0, 0, 0.659], ["Zn", "1b", 0.5, 0.5, 0.1396]]}}, "notes_on_the_results": {"notes": ["The energy above the hull has no value, since the competing phases weren't searched for spins that no one atom holds, which could lower them too. Nor were the elements, so the formation energy, which such spins could change by much of its size, has no value either.", "The strongest bonds, judged by their lengths, form layers, and the shortest contact between those is Sr–Sr at 4.47 Å.", "The magnetic order is undecided, since the lowest states are too close to rank with confidence. The spin density's absolute value adds up to 0.95 μB per formula unit, and the moments within atomic spheres, without their signs, to 0.09. Before it's relaxed, this state lies 3.0 meV per atom below the one without spin, and 3.2 on a finer k-mesh. DFT often gives a metal weak moments that the real one lacks, so this one's may not be real.", "The Sr–Sr contact of 4.47 Å isn't counted as a bond, but is at most 5% longer than the bonds in Sr metal, so the crystal's bonding may well be three-dimensional after all."]}, "run_times": {"relaxation_and_ground_state": ["The learned potential PET-MAD, first guess at the structure, which DFT may not use (6 atoms): 16 s on 4 vCPUs (AMD EPYC).", "r²SCAN single point, 4 runs (6 atoms): from 7 s (243 k-points, light settings) to 31 s (243 k-points, spin-polarised, light settings) on 4 vCPUs (Intel Xeon), summing to 75 s.", "r²SCAN relaxation (6 atoms, 196 k-points, 5 steps): 21 s on 4 vCPUs (Intel Xeon).", "r²SCAN relaxation (6 atoms, 400 k-points, 5 steps): 12 s on 16 vCPUs (Intel Xeon).", "r²SCAN single point, 19 runs: from 8 s (6 atoms, 128 k-points, light settings) to 6.1 min (6 atoms, 972 k-points, spin-polarised) on 4 vCPUs (Intel Xeon), summing to 23 min.", "r²SCAN relaxation (6 atoms, 486 k-points, spin-polarised, 6 steps): 3.3 min on 4 vCPUs (Intel Xeon).", "r²SCAN single point with band energies (6 atoms, 486 k-points, bands at 123 k-points, spin-polarised): 3.6 min on 4 vCPUs (Intel Xeon).", "Together these used 2.2 vCPU-hours."]}}